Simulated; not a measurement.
{"title": "On chlorinated monoclinic HfO₂(-111), with 9.2 Cl per nm², one Hf atom takes 1 CF₃COO in exchange for the surface's halide", "sort": "ligand exchange", "process": "A model of a step in thermal atomic layer etching. Materials and reagents are varied systematically, so this pair needn't be a known or workable etch.", "surface": "chlorinated monoclinic HfO₂(-111), with 9.2 Cl per nm². The reacting atom is one of the top Hf atoms, chosen for its bonds to Cl. As prepared it has 4 O and 3 Cl as neighbours, of which no Cl is terminal. But the starting surface here is a rebuilt form that a search found, 0.76 eV below the prepared one in r²SCAN+rVV10, in which the Hf atom has already come out onto the surface, 3.2 Å from its site, and has 5 Cl and 1 O as neighbours. Some O and Cl have also changed sites.", "notation": "Each energy is that of its equation's right side less the left, so it's negative where energy is released. What isn't in square brackets is a gas.", "series": [{"series": "On chlorides, heavier halides and chlorinated surfaces, a metal atom takes 1 CF₃COO in exchange for the surface's halide", "what_changes": "the surface", "here": "chlorinated monoclinic HfO₂(-111), with 9.2 Cl per nm²"}, {"series": "On chlorinated monoclinic HfO₂(-111), with 9.2 Cl per nm², one Hf atom takes 1 of an anionic ligand in exchange for the surface's halide", "what_changes": "the ligand", "here": "CF₃COO"}, {"series": "On chlorinated monoclinic HfO₂(-111), with 9.2 Cl per nm², one Hf atom takes one CF₃COO after another", "what_changes": "their number", "here": 1}], "method": {"slab": "The slab was cut from the bulk crystal, with 3 trilayers, of which the lowest is held. Some of the top layer's O were each exchanged for two Cl, at places that were sought with the learned potential PET-MAD and ranked in r²SCAN+rVV10. Its back has the same ending, which is held too. For this record DFT relaxed all but the 42 held atoms of the slab's 120 (Hf₃₆O₆₀Cl₂₄), in a periodic cell of 11.87 by 12.09 Å at 114° (1.31 nm²) that is 30 Å high.", "dft": "Plane-wave PAW DFT in our DFT code, with a cutoff of 570 eV (around which the plane waves fade out), the Γ point alone, Gaussian smearing of 0.02 eV and a dipole correction. Each gas is one molecule in a box, at the same cutoff. Structures were converged on r²SCAN+rVV10's own forces, to 0.03 eV/Å unless a doubt says otherwise, by our optimiser, in which a learned potential only chooses the next point. Each energy is then a single point with a search for lower electronic states, magnetic ones included. The values in HSE06-D3(BJ), rev-vdW-DF2, RPBE and ωB97M-V are such single points on r²SCAN+rVV10's structures, and not those methods' own minima or saddles. RPBE has no dispersion term, so can put a state that dispersion binds, as it does a large adsorbed molecule, far too high.", "search": "Each changed surface was searched with the potential PET-MAD-S 1.6, learned from r²SCAN without spin, with D3(BJ) added, in 288 to 528 relaxations from random starts, short hot dynamics, ligands placed anew and hops of anions. Only forms in which every ligand is whole and bonded to the reacting atom, and no other metal atom has moved by over 1.6 Å, were counted. Those counts include a deeper search, from new starts and with more moves of anions, for the starting surface, the surface with 1 CF₃COO on its Hf atom and 1 Cl fewer and the surface without its Hf atom and 4 Cl. The prepared surface stays the start unless DFT puts another form over 0.1 eV lower. The vacancy was also searched without the limit on moves, which gained 0.1 eV at most. More starts were then made from these states' forms and their relatives' (with other ligands, or more or fewer, on this slab or a like one), and most were first relaxed and ranked with a second learned potential. Such a start led DFT to the given form of [the starting surface] and [the surface with 1 CF₃COO on its Hf atom and 1 Cl fewer]. This record's counts and times leave out that ranking, and the starts that weren't kept. Molecules' shapes and spins were searched with the learned potential OrbMol-v2. DFT relaxed the lowest one or few of each, and its own lowest is given. A lower form may exist."}, "known_errors": ["This sort missed our check against the temperatures at which chlorosilanes and TiCl₄ begin to etch fluoride powders, which tests only an order. Over 17 cases, the energy of an atom's whole removal from one flat face in r²SCAN+rVV10 put 28 of 38 like pairs (74%) in the measured order, where the mark was 75% and chance gives 50%. Those cases rest on seven slabs, and no other ligand or sort of surface was tested.", "A search with twice the effort and another seed led DFT to a form of one of the changed surfaces over 0.1 eV lower in 11 of 46 repeated cases (by up to 1.33 eV). Those repeats were made without any deeper search. On halides, slabs with 1.5 to 2.1 times the atoms changed 12 cases' energies by 0.076 eV on average (2.1% of their mean size), and by at most 0.22. VASP, on the same structures and where it found the same total moments, changed 26 cases' energies by 0.035 eV on average (1.3% of their mean size), and by at most 0.18. A finer k-mesh changed 24 cases' energies by 0.007 eV on average (0.2% of their mean size), and by at most 0.08.", "With two or more ligands on the atom, one search alone can miss a far lower form. ", "Molecules and crystals passed our check of the changes between like cases, against measured or tabulated enthalpies, which include the vibrations that these energies lack. r²SCAN+rVV10's mean errors, with their shares of the enthalpies' mean size, were 0.17 eV (5%) for 19 sublimations of halides, 0.10 eV (9%) for 13 gaseous dimers and adducts, 0.31 eV (33%) for 9 gas reactions that each exchange two to four F for Cl (half of it from InF₃ alone) and 0.33 eV (35%) for 4 reactions that form gaseous acetylacetonates. In the first two groups its values mostly lie above the enthalpies. On r²SCAN+rVV10's structures the four shares were 4, 8, 50 and 52% in HSE06-D3(BJ); 11, 10, 39 and 46% in rev-vdW-DF2; 43, 42, 41 and 53% in RPBE; 4, 5, 35 and 24% in ωB97M-V.", "Energies are electronic ones, extrapolated to no smearing, with no zero-point, thermal or entropy terms and no spin–orbit coupling. They hold for this slab and coverage, and the slab's size wasn't varied for this case.", "These are differences between minima. No barrier was calculated, nor any decomposition of the ligands, and each gas is the one written molecule, though some would condense or form larger ones."], "doubts": ["Its Cl are crowded, as close as about 3 Å, so taking one off also releases strain."], "values": [{"quantity": "energy to take up the last ligand from its acid", "definition": "[the starting surface] + CF₃COOH → [the surface with 1 CF₃COO on its Hf atom and 1 Cl fewer] + HCl", "eV": {"r²SCAN+rVV10": -0.53, "HSE06-D3(BJ)": -0.26, "rev-vdW-DF2": -0.3, "RPBE": 0.7, "ωB97M-V": -0.57}, "agreement": "The 4 methods with dispersion agree on the sign, and span 0.31 eV, or 58% of r²SCAN+rVV10's value. RPBE, without dispersion, has the opposite sign to r²SCAN+rVV10."}, {"quantity": "energy for the atom to leave with its ligands", "definition": "[the surface with 1 CF₃COO on its Hf atom and 1 Cl fewer] → [the surface without its Hf atom and 4 Cl] + HfCl₃(CF₃COO)", "eV": {"r²SCAN+rVV10": 2.96, "HSE06-D3(BJ)": 3.02, "rev-vdW-DF2": 2.35, "ωB97M-V": 3.22}}, {"quantity": "energy for the atom to leave as its plain halide", "definition": "[the starting surface] → [the surface without its Hf atom and 4 Cl] + HfCl₄", "eV": {"r²SCAN+rVV10": 2.27, "HSE06-D3(BJ)": 2.53, "rev-vdW-DF2": 1.85, "RPBE": 0.02, "ωB97M-V": 2.51}, "agreement": "The 4 methods with dispersion agree on the sign, and span 0.68 eV, or 30% of r²SCAN+rVV10's value."}, {"quantity": "energy of the whole removal from this site", "definition": "[the starting surface] + CF₃COOH → [the surface without its Hf atom and 4 Cl] + HfCl₃(CF₃COO) + HCl", "eV": {"r²SCAN+rVV10": 2.43, "HSE06-D3(BJ)": 2.76, "rev-vdW-DF2": 2.04, "ωB97M-V": 2.65}}], "notes": ["With 1 CF₃COO, 1 of the surface's own O has changed site. That state's energy includes this, on which the methods can differ much.", "With 1 CF₃COO, the Hf atom has moved 3.6 Å from its place in the rebuilt surface.", "Around the vacancy, 1 of the surface's own O has changed site. That state's energy includes this, on which the methods can differ much."], "states": {"about": "All of these are r²SCAN+rVV10's, unless a key names another method. An atom's number is its place in the cell, and a bonded neighbour is any atom within about 1.3 times the sum of the covalent radii. A slab's gap and edges are those of the whole thin slab at its k-points, surface states and underside included, so they aren't the material's own. Where a molecule has no bound empty level, its LUMO is a state of its box. The dipole is the whole cell's, and is positive where its positive end is on top. Numbers differ from state to state. Positions are those of the reacting atom, its ligands and their bonded neighbours, or of the atoms around a vacancy, with the vacuum along +z.", "each": [{"state": "the starting surface", "formula": "Hf₃₆O₆₀Cl₂₄", "other_starts_relaxed_by_dft_lie_higher_by_eV": [0.72, 0.72, 0.75, 0.76], "bonded_neighbours_Å": {"Hf107": "O104 2.06, Cl109 2.29, Cl110 2.34, Cl120 2.50, Cl114 2.52, Cl116 2.86"}, "bonds_that_tie_it_to_the_surface_Å": {"Hf107": [2.06, 2.5, 2.52, 2.86]}, "bader_charges_e": {"Hf107": 2.5}, "gap_eV": {"r²SCAN+rVV10": 3.55, "HSE06-D3(BJ)": 4.51}, "band_edges_from_the_vacuum_eV": {"r²SCAN+rVV10": {"highest_filled": -7.9, "lowest_empty": -4.36}, "HSE06-D3(BJ)": {"highest_filled": -8.5, "lowest_empty": -4.0}}, "dipole_e_Å": -0.1, "positions_Å": "O104 6.71 9.08 15.71; Hf107 6.29 8.54 17.65; Cl109 7.94 8.76 19.23; Cl110 4.61 7.65 19.00; Cl114 7.03 6.25 16.92; Cl116 3.93 8.69 16.04; Cl120 5.54 10.93 17.63"}, {"state": "the surface with 1 CF₃COO on its Hf atom and 1 Cl fewer", "formula": "Hf₃₆C₂O₆₂Cl₂₃F₃", "other_starts_relaxed_by_dft_lie_higher_by_eV": [0.5, 0.6, 0.65, 0.81, 0.81, 1.17], "bonded_neighbours_Å": {"Hf107": "O97 2.05, O120 2.16, Cl115 2.35, Cl117 2.42, Cl110 2.48, Cl113 2.50"}, "bonds_that_tie_it_to_the_surface_Å": {"Hf107": [2.05, 2.42, 2.48, 2.5]}, "ligands'_bonds_to_metal_atoms_Å": ["CF₃COO: O120–Hf107 2.16, O126–Hf88 2.27, O126–Hf101 2.26"], "rise_from_its_starting_place_Å": -0.19, "bader_charges_e": {"Hf107": 2.58, "O120": -1.27, "O126": -1.32, "sum over the ligands": -0.8}, "gap_eV": {"r²SCAN+rVV10": 2.77, "HSE06-D3(BJ)": 3.74}, "band_edges_from_the_vacuum_eV": {"r²SCAN+rVV10": {"highest_filled": -7.64, "lowest_empty": -4.87}, "HSE06-D3(BJ)": {"highest_filled": -8.23, "lowest_empty": -4.5}}, "dipole_e_Å": 0.1, "positions_Å": "Hf88 2.11 9.04 14.39; O97 3.93 5.14 15.49; Hf101 5.24 10.72 14.79; Hf107 4.36 5.50 17.46; Cl110 1.88 5.65 17.38; Cl113 6.77 5.93 16.96; Cl115 4.43 5.68 19.81; Cl117 4.82 3.13 17.53; O120 4.07 7.63 17.30; C121 4.10 8.82 17.01; C122 4.39 9.86 18.13; F123 5.33 9.44 18.95; F124 3.28 10.11 18.81; F125 4.80 11.02 17.54; O126 3.84 9.30 15.85"}, {"state": "CF₃COOH", "formula": "C₂HO₂F₃", "bonded_neighbours_Å": {"H1": "O2 0.97"}, "bader_charges_e": {"H1": 0.61, "O8": -1.18}}, {"state": "HCl", "formula": "HCl", "bonded_neighbours_Å": {"H1": "Cl2 1.28"}, "bader_charges_e": {"H1": 0.29, "Cl2": -0.29}}, {"state": "the surface without its Hf atom and 4 Cl", "formula": "Hf₃₅O₆₀Cl₂₀", "other_starts_relaxed_by_dft_lie_higher_by_eV": [0.0, 0.5], "bonded_neighbours_Å": {"Cl115": "Hf94 2.48, Hf101 2.60", "O104": "Hf88 1.93, Hf101 1.98", "Hf101": "O104 1.98, O98 1.98, O77 2.00, O93 2.15, O87 2.29, Cl115 2.60", "Hf94": "O99 2.06, O85 2.11, O82 2.12, O93 2.16, O73 2.22, Cl115 2.48, Cl111 2.68", "Cl108": "Hf59 2.53, Hf89 2.55", "Cl109": "Hf95 2.54, Hf100 2.62", "Hf89": "O105 2.04, O80 2.05, O85 2.20, O83 2.25, O71 2.34, Cl114 2.38, Cl108 2.55", "Hf88": "O104 1.93, O84 2.08, O92 2.14, O79 2.20, O72 2.24, O87 2.26, Cl113 2.69"}, "gap_eV": {"r²SCAN+rVV10": 3.48, "HSE06-D3(BJ)": 4.45}, "positions_Å": "Hf88 2.24 9.04 14.48; Hf89 7.80 5.41 14.71; Hf94 8.46 9.37 14.71; Hf101 5.12 10.62 14.81; O104 3.85 9.27 15.52; Cl108 5.81 6.82 13.96; Cl109 3.71 5.14 16.27; Cl115 6.57 9.03 16.29"}, {"state": "HfCl₃(CF₃COO)", "formula": "HfC₂O₂Cl₃F₃", "bonded_neighbours_Å": {"Hf1": "O5 2.15, O11 2.25, Cl2 2.30, Cl3 2.30, Cl4 2.31, C6 2.54"}, "bader_charges_e": {"Hf1": 2.49, "Cl2": -0.59, "Cl3": -0.59, "Cl4": -0.6, "O5": -1.22, "O11": -1.22}, "homo_lumo_gap_eV": {"r²SCAN+rVV10": 4.96, "HSE06-D3(BJ)": 5.96}, "positions_Å": "Hf1 8.31 7.65 9.68; Cl2 9.69 6.24 8.49; Cl3 6.31 6.68 10.28; Cl4 9.42 7.93 11.70; O5 8.41 9.77 9.34; C6 7.80 9.66 8.23; C7 7.54 10.95 7.42; F8 6.94 10.67 6.27; F9 6.75 11.76 8.13; F10 8.69 11.57 7.18; O11 7.43 8.55 7.81"}, {"state": "HfCl₄", "formula": "HfCl₄", "bonded_neighbours_Å": {"Hf1": "Cl5 2.30, Cl4 2.30, Cl2 2.30, Cl3 2.30"}, "bader_charges_e": {"Hf1": 2.39, "Cl5": -0.6}}]}, "run_times": ["r²SCAN+rVV10 relaxation in our DFT code, with the learned potential PET-MAD choosing the steps, 24 runs (115 to 126 atoms): 49 to 273 s each on 16 vCPUs (AMD EPYC, AMD EPYC 9755, Intel Xeon).", "r²SCAN+rVV10 single point in our DFT code, with a search for lower electronic states, 24 runs (115 to 126 atoms): 109 to 443 s each on 16 vCPUs (AMD EPYC, AMD EPYC 9755, Intel Xeon, Intel Xeon 6975P-C).", "search for low forms with the learned potential PET-MAD and D3(BJ), 4 runs (115 to 126 atoms): 1,620 to 2,936 s each on 16 vCPUs (AMD EPYC, Intel Xeon).", "search for low forms with the learned potential PET-MAD and D3(BJ), 3 runs (115 to 120 atoms): 1,703 to 2,134 s each on 32 vCPUs (AMD EPYC, Intel Xeon).", "rev-vdW-DF2 single point in our DFT code, with a search for lower electronic states, 4 runs (115 to 126 atoms): 59 to 175 s each on 16 vCPUs (AMD EPYC, AMD EPYC 9755).", "RPBE single point in our DFT code, with a search for lower electronic states, 4 runs (115 to 126 atoms): 42 to 152 s each on 16 vCPUs (AMD EPYC, AMD EPYC 9755).", "HSE06-D3(BJ) single point in our DFT code, with a search for lower electronic states, 2 runs (120 to 126 atoms): 22 to 25 s each on one H100.", "ωB97M-V single point in our DFT code, with a search for lower electronic states, 2 runs (120 to 126 atoms): 66 to 77 s each on one H100.", "search for a molecule's low forms with the learned potential OrbMol-v2, 4 runs (2 to 11 atoms): 9 to 23 s each on 8 vCPUs (AMD EPYC, Intel Xeon).", "r²SCAN+rVV10 relaxation of a molecule in our DFT code, with the learned potential OrbMol-v2 choosing the steps, 4 runs (2 to 11 atoms): 13 to 59 s each on 16 vCPUs (AMD EPYC, Intel Xeon).", "r²SCAN+rVV10 single point of a molecule in our DFT code, with a search for lower electronic states, 3 runs (2 to 8 atoms): 37 to 41 s each on 8 vCPUs (AMD EPYC).", "rev-vdW-DF2 single point of a molecule in our DFT code, with a search for lower electronic states, 3 runs (2 to 8 atoms): 21 to 27 s each on 8 vCPUs (AMD EPYC).", "RPBE single point of a molecule in our DFT code, with a search for lower electronic states, 3 runs (2 to 8 atoms): 9 to 14 s each on 8 vCPUs (AMD EPYC).", "HSE06-D3(BJ) single point of a molecule in our DFT code, with a search for lower electronic states (8 atoms): 15 s on one H200.", "ωB97M-V single point of a molecule in our DFT code, with a search for lower electronic states, 2 runs (5 to 8 atoms): 16 to 19 s each on one H200.", "HSE06-D3(BJ) single point of a molecule in our DFT code, with a search for lower electronic states (2 atoms): 17 s on 8 vCPUs (AMD EPYC).", "ωB97M-V single point of a molecule in our DFT code, with a search for lower electronic states (2 atoms): 60 s on 8 vCPUs (AMD EPYC).", "HSE06-D3(BJ) single point in our DFT code, with a search for lower electronic states (115 atoms): 23 s on one H200.", "ωB97M-V single point in our DFT code, with a search for lower electronic states (115 atoms): 60 s on one H200.", "r²SCAN+rVV10 single point of a molecule in our DFT code, with a search for lower electronic states (11 atoms): 131 s on 16 vCPUs (Intel Xeon).", "rev-vdW-DF2 single point of a molecule in our DFT code, with a search for lower electronic states (11 atoms): 39 s on 16 vCPUs (Intel Xeon 6975P-C).", "RPBE single point of a molecule in our DFT code, with a search for lower electronic states (11 atoms): 25 s on 16 vCPUs (Intel Xeon).", "HSE06-D3(BJ) single point of a molecule in our DFT code, with a search for lower electronic states (11 atoms): 88 s on 16 vCPUs (AMD EPYC 9755).", "ωB97M-V single point of a molecule in our DFT code, with a search for lower electronic states (11 atoms): 200 s on 16 vCPUs (Intel Xeon).", "HSE06-D3(BJ) single point of a molecule in our DFT code, with a search for lower electronic states (5 atoms): 12 s on one H100.", "HSE06-D3(BJ) single point in our DFT code, with a search for lower electronic states (115 atoms): 547 s on 16 vCPUs (AMD EPYC).", "ωB97M-V single point in our DFT code, with a search for lower electronic states (115 atoms): 2,744 s on 16 vCPUs (AMD EPYC)."]}